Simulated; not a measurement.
{"title": "Dissociative adsorption, on bare Cu(100): N₂H₄ dissociates at a bond to H", "sort": "dissociative adsorption", "process": "Steps of this sort occur in chemical vapour and atomic layer deposition. These molecules and this surface are one of many combinations that were calculated for comparison, and need not be a working process.", "equation": "N₂H₄ → NHNH₂* + H*", "notation": "A star marks what is bound to the surface.", "surface": "bare Cu(100)", "molecules": ["N₂H₄, hydrazine"], "series": [{"series": "on several surfaces: N₂H₄ dissociates at a bond to H", "what_changes": "the surface", "here": "bare Cu(100)"}, {"series": "on bare Cu(100): HY dissociates at a bond to H", "what_changes": "the molecule HY", "here": "N₂H₄"}], "method": {"slab": "The slab was cut from the bulk crystal, with 4 atomic layers. The lowest 2 are held at the bulk's places. The cell has r²SCAN+rVV10's own lattice constants. For this record DFT relaxed all but the 32 held atoms of the slab's 64 (Cu₆₄), in a periodic cell of 10.07 by 10.07 Å at 90° (1.01 nm²) that is 22.5 Å high.", "dft": "Plane-wave PAW DFT in our DFT code, with a cutoff of 510 eV (around which the plane waves fade out), a 4×4 mesh of k-points shifted from Γ by 0.5 and 0.5 of a step, Gaussian smearing of 0.2 eV and a dipole correction. Each gas is one molecule in a box, at the same cutoff. Structures were converged on r²SCAN+rVV10's own forces, to 0.03 eV/Å unless a doubt says otherwise, by our optimiser, in which a learned potential only chooses the next point. Each energy is then a single point with a search for lower electronic states, magnetic ones included. The values in rev-vdW-DF2 and RPBE are such single points on r²SCAN+rVV10's structures, and not those methods' own minima or saddles. RPBE has no dispersion term, so can put a state that dispersion binds, as it does a large adsorbed molecule, far too high.", "search": "Paths were searched with the potential PET-MAD (PET-MAD-S 1.6, learned from r²SCAN without spin), with D3(BJ) added. From 3 choices of reacting atoms it relaxed 224 poses with the bonds half made, tried to climb from 32 of them to saddles, and drove the bonds from 20 other starts, and found 38 paths, repeats included. The choices were of these sorts: over one Cu atom; with the molecule's H brought to a Cu atom bonded to eight Cu, and its N to a Cu atom bonded to eight Cu. A second learned potential made 158 further searches for saddles and relaxed 200 poses of the adsorbed gas. The path that is given began as the second potential's proposal. 8 of the lowest paths were then tried in DFT. The record gives one that runs downhill from the gas if there is one, and otherwise the lowest, preferring those without side reactions. Each saddle has a negative curvature in DFT, and was followed down on both sides. A lower path, or another reaction altogether, may exist. Any barrier between the gas and the path's start wasn't searched for in DFT.", "zero_point_terms": "They are harmonic, from the vibrations of 8 atoms at and around the reacting bonds, with all the others held. Each is for r²SCAN+rVV10's own states, and needn't suit a method whose value is between others.", "warnings": "The optimiser's points go through the program's interface for dynamics, which can warn of a trajectory's energy whenever the search jumps to an unrelated structure. A real change of electronic state at a given structure shows against its single point, and is then listed as a doubt."}, "known_errors": ["This sort of step missed our check against measurements. Against 10 barriers from the gas to the dissociation of H₂, CH₄ and NH₃ on elemental metals, derived from experiments, r²SCAN+rVV10 was off by 0.34 eV on average (55% of their mean size), and too low in 9. Of 24 differences over 0.3 eV between those cases, r²SCAN+rVV10 had the right sign in 24, and was off by 0.26 eV (35%) on average. Most of the references are for a rigid face, where ours relaxes. That of H₂ on Ru is on the way in from the gas, where ours is a later saddle. No precursor was checked.", "In 97 random steps of this kind, searched with one potential, a second search with twice the tries found a path more than 0.1 eV lower, or one with no barrier, in 16, where barriers averaged 0.9 eV. Three slower ones hadn't ended, and neither search can find a mechanism that wasn't among its routes.", "On our structures, mostly of non-metals, VASP's single points repeated 133 of r²SCAN+rVV10's barriers to 0.008 eV on average (1% of their mean size), and 159 reaction energies to 0.012 eV (1%). A finer k-mesh moved such values by under 0.01 eV on average (under 1%), and by 0.17 eV at most.", "Energies are electronic ones, extrapolated to no smearing, with no zero-point, thermal or entropy terms and no spin–orbit coupling. They hold for this slab and coverage, and the slab's size wasn't varied for this case."], "reacting_bonds": {"site_and_mechanism": "with the molecule's H brought to a Cu atom bonded to eight Cu, and its N to a Cu atom bonded to eight Cu", "bonds_to_break": ["H67–N65"], "pairs_that_the_search_drew_together": ["H67–Cu64", "N65–Cu49"]}, "outcome": "One saddle was found on the path.", "values": [{"quantity": "barrier", "definition": "The energy of the saddle less that of the path's start.", "eV": {"r²SCAN+rVV10": 1.05, "rev-vdW-DF2": 1.06, "RPBE": 1.17}, "agreement": "The slab's 2 methods with dispersion span 0.01 eV, or 1% of r²SCAN+rVV10's value.", "zero_point_term_to_add_eV": {"r²SCAN+rVV10": -0.23}}, {"quantity": "saddle's energy from the gas", "definition": "The energy of the saddle less that of the reactants apart. It's negative where the saddle lies below the gas's level.", "eV": {"r²SCAN+rVV10": -0.17, "rev-vdW-DF2": 0.08, "RPBE": 0.97}, "agreement": "The slab's 2 methods with dispersion disagree on the sign, and span 0.25 eV, or 147% of r²SCAN+rVV10's value. RPBE, without dispersion, has the opposite sign to r²SCAN+rVV10.", "zero_point_term_to_add_eV": {"r²SCAN+rVV10": -0.15}}, {"quantity": "reverse barrier", "definition": "The energy of the saddle less that of the path's end.", "eV": {"r²SCAN+rVV10": 1.09, "rev-vdW-DF2": 0.91, "RPBE": 0.91}, "agreement": "The slab's 2 methods with dispersion span 0.18 eV, or 17% of r²SCAN+rVV10's value.", "zero_point_term_to_add_eV": {"r²SCAN+rVV10": -0.01}}, {"quantity": "adsorption energy", "definition": "The energy of the path's start less that of the reactants apart. It's negative where the gas binds, before it reacts. Only places near the reacting sites were searched.", "eV": {"r²SCAN+rVV10": -1.22, "rev-vdW-DF2": -0.98, "RPBE": -0.2}, "agreement": "The slab's 2 methods with dispersion agree on the sign, and span 0.24 eV, or 20% of r²SCAN+rVV10's value. RPBE, without dispersion, has the same sign as r²SCAN+rVV10.", "zero_point_term_to_add_eV": {"r²SCAN+rVV10": 0.08}}, {"quantity": "reaction energy", "definition": "The energy of the path's end less that of the reactants apart. It's negative where the step releases energy. The product is the minimum in which this path ends, and may not be the lowest.", "eV": {"r²SCAN+rVV10": -1.26, "rev-vdW-DF2": -0.83, "RPBE": 0.06}, "agreement": "The slab's 2 methods with dispersion agree on the sign, and span 0.43 eV, or 34% of r²SCAN+rVV10's value. RPBE, without dispersion, has the opposite sign to r²SCAN+rVV10.", "zero_point_term_to_add_eV": {"r²SCAN+rVV10": -0.14}}], "rate_constants": {"about": "log₁₀ of rates in s⁻¹ over one saddle at one site, by harmonic transition-state theory. Each takes its method's energies, and r²SCAN+rVV10's quantum vibrations of the atoms that the zero-point terms cover, with those under 50 cm⁻¹ raised to that. The spread is that of the methods with dispersion. It isn't the whole error, since tunnelling, other paths, anharmonic motion and the other atoms' entropy are left out. None is given where a barrier is too low for the theory, or from a molecule that the method binds by under 3kT. They haven't been checked against measurements, and aren't rates of growth or etching.", "tables": [{"of": "From the gas over the saddle. It's for a free site and an ideal gas at 1 Torr, and holds while adsorbed molecules mostly desorb again. None is given where they would mostly fill the site.", "rates": [{"celsius": 200, "log10_per_second": {"r²SCAN+rVV10": null, "rev-vdW-DF2": 1.7, "RPBE": -7.8}}, {"celsius": 300, "log10_per_second": {"r²SCAN+rVV10": 3.8, "rev-vdW-DF2": 1.6, "RPBE": -6.2}, "spread_in_decades": 2.2}, {"celsius": 400, "log10_per_second": {"r²SCAN+rVV10": 3.5, "rev-vdW-DF2": 1.6, "RPBE": -5.1}, "spread_in_decades": 1.9}]}, {"of": "From the path's start over the saddle. The molecule can desorb instead, so this doesn't rank gases by how readily they react.", "rates": [{"celsius": 100, "log10_per_second": {"r²SCAN+rVV10": 1.3, "rev-vdW-DF2": 1.2, "RPBE": -0.3}, "spread_in_decades": 0.1}, {"celsius": 200, "log10_per_second": {"r²SCAN+rVV10": 3.7, "rev-vdW-DF2": 3.7, "RPBE": 2.5}, "spread_in_decades": 0.0}, {"celsius": 300, "log10_per_second": {"r²SCAN+rVV10": 5.3, "rev-vdW-DF2": 5.3, "RPBE": null}, "spread_in_decades": 0.0}, {"celsius": 400, "log10_per_second": {"r²SCAN+rVV10": 6.4, "rev-vdW-DF2": 6.4, "RPBE": null}, "spread_in_decades": 0.0}]}, {"of": "Backwards from the path's end over the saddle.", "rates": [{"celsius": 100, "log10_per_second": {"r²SCAN+rVV10": -1.5, "rev-vdW-DF2": 0.9, "RPBE": 1.0}, "spread_in_decades": 2.4}, {"celsius": 200, "log10_per_second": {"r²SCAN+rVV10": 1.6, "rev-vdW-DF2": 3.6, "RPBE": 3.6}, "spread_in_decades": 2.0}, {"celsius": 300, "log10_per_second": {"r²SCAN+rVV10": 3.7, "rev-vdW-DF2": 5.3, "RPBE": 5.3}, "spread_in_decades": 1.6}, {"celsius": 400, "log10_per_second": {"r²SCAN+rVV10": 5.1, "rev-vdW-DF2": 6.5, "RPBE": 6.5}, "spread_in_decades": 1.4}]}]}, "notes": ["A separate search over sites and conformers found no product of this equation alone that lies more than 0.05 eV below this path's."], "states": {"about": "All of these are r²SCAN+rVV10's, unless a key names another method. An atom's number is its place in the cell, and a bonded neighbour is any atom within about 1.3 times the sum of the covalent radii, which at a saddle can be a mere contact. Energies count from the surface before the step, with any arriving gas far away. An imaginary wavenumber is from DFT's curvature along a direction that the optimiser's model gave, so its size is a lower limit. Stiff vibrations are the harmonic ones above 1300 cm⁻¹, of the atoms around the reacting bonds alone. Where a molecule has no bound empty level, its LUMO is a state of its box. A d band's centre is taken from 10 eV below the Fermi level to 5 eV above. The dipole is the whole cell's, and is positive where its positive end is on top.", "in_order": [{"state": "the surface before the step", "is": "a minimum", "bonded_neighbours_Å": {"Cu49": "8 Cu at 2.49 to 2.52", "Cu64": "8 Cu at 2.49 to 2.52"}, "bader_charges_e": {"Cu49": -0.02, "Cu64": -0.02}, "work_function_eV": 4.66, "d_band_centres_from_the_fermi_level_eV": {"Cu49": -2.52, "Cu64": -2.52}, "dipole_e_Å": 0.01}, {"state": "the arriving gas", "is": "a molecule of N₂H₄", "lengths_Å": {"H67–N65": 1.02}, "stiff_vibrations_per_cm": [1305, 1338, 1673, 1686, 3441, 3453, 3547, 3556], "bonded_neighbours_Å": {"N65": "H68 1.01, H67 1.02, N66 1.43", "H67": "N65 1.02"}, "bader_charges_e": {"N65": -0.69, "H67": 0.33}, "homo_lumo_gap_eV": {"r²SCAN+rVV10": 5.77}}, {"state": "the path's start", "is": "a minimum", "energy_eV": -1.22, "lengths_Å": {"H67–N65": 1.02, "H67–Cu64": 3.1, "N65–Cu49": 2.11}, "stiff_vibrations_per_cm": [1378, 1615, 1625, 3365, 3369, 3464, 3468], "bonded_neighbours_Å": {"Cu49": "N65 2.11, 8 Cu at 2.47 to 2.69", "Cu64": "8 Cu at 2.47 to 2.55", "N65": "H68 1.02, H67 1.02, N66 1.45, Cu49 2.11", "H67": "N65 1.02"}, "bader_charges_e": {"Cu49": 0.15, "Cu64": -0.07, "N65": -0.73, "H67": 0.4, "sum over the atoms from the gas": 0.1}, "work_function_eV": 3.33, "dipole_e_Å": 0.75, "other_bonds_since_the_reactants": "Cu52–N66 formed"}, {"state": "the saddle", "is": "a saddle", "energy_eV": -0.17, "lengths_Å": {"H67–N65": 1.6, "H67–Cu64": 1.76, "N65–Cu49": 1.96}, "imaginary_wavenumber_per_cm": 1018, "stiff_vibrations_per_cm": [1343, 1611, 3389, 3407, 3476], "bonded_neighbours_Å": {"Cu49": "N65 1.96, 8 Cu at 2.45 to 2.76", "Cu64": "H67 1.76, 8 Cu at 2.47 to 2.63", "N65": "H68 1.02, N66 1.44, Cu49 1.96", "H67": "Cu61 1.69, Cu64 1.76"}, "bader_charges_e": {"Cu49": 0.21, "Cu64": 0.01, "N65": -0.7, "H67": -0.04, "sum over the atoms from the gas": -0.35}, "work_function_eV": 3.74, "dipole_e_Å": 0.52, "other_bonds_since_the_reactants": "Cu52–N66 and Cu61–H67 formed"}, {"state": "the path's end", "is": "a minimum", "energy_eV": -1.26, "lengths_Å": {"H67–N65": 3.14, "H67–Cu64": 1.85, "N65–Cu49": 1.94}, "stiff_vibrations_per_cm": [1368, 1619, 3365, 3445, 3459], "bonded_neighbours_Å": {"Cu49": "N65 1.94, 8 Cu at 2.42 to 2.69", "Cu64": "H67 1.85, 8 Cu at 2.43 to 2.59", "N65": "H68 1.02, N66 1.46, Cu49 1.94, Cu61 2.01", "H67": "Cu60 1.77, Cu64 1.85"}, "bader_charges_e": {"Cu49": 0.21, "Cu64": 0.07, "N65": -0.8, "H67": -0.3, "sum over the atoms from the gas": -0.74}, "work_function_eV": 3.79, "dipole_e_Å": 0.48, "other_bonds_since_the_reactants": "Cu52–N66, Cu60–H67 and Cu61–N65 formed"}]}, "structures": {"about": "Positions in Å of the reacting groups and the atoms that hold them, with the vacuum along +z. The slab is periodic in its plane, so two bonded atoms may be printed a cell apart. The minima and saddles are r²SCAN+rVV10's.", "the path's start": "Cu49 5.05 5.12 11.43; Cu52 5.02 2.43 11.43; Cu60 0.00 2.52 11.31; Cu61 2.47 5.04 11.27; Cu64 2.48 2.52 11.30; N65 4.77 4.45 13.41; N66 5.28 3.10 13.41; H67 3.75 4.38 13.43; H68 5.08 4.98 14.22; H69 4.96 2.57 14.21; H70 6.30 3.17 13.44", "the saddle": "Cu49 5.11 5.16 11.45; Cu52 5.08 2.40 11.42; Cu60 -0.01 2.52 11.31; Cu61 2.47 5.01 11.34; Cu64 2.46 2.53 11.34; N65 4.30 4.42 13.07; N66 4.89 3.13 13.33; H67 2.97 3.81 12.42; H68 4.10 4.90 13.95; H69 4.31 2.57 13.96; H70 5.81 3.24 13.74", "the path's end": "Cu49 5.16 5.17 11.39; Cu52 4.99 2.49 11.44; Cu60 -0.04 2.51 11.34; Cu61 2.54 4.99 11.49; Cu64 2.40 2.45 11.30; N65 4.00 4.70 12.86; N66 4.33 3.33 13.23; H67 1.17 3.65 11.98; H68 3.95 5.27 13.70; H69 3.54 2.88 13.70; H70 5.12 3.33 13.87"}, "run_times": ["search for the step's paths with the learned potential PET-MAD and D3(BJ) (70 atoms): 1,616 s on 16 vCPUs (AMD EPYC).", "first guesses at the step's saddles with the learned potential PET-MAD and D3(BJ) (70 atoms): 179 s on 16 vCPUs (Intel Xeon).", "searches for saddles and their ends with a learned potential, and not DFT, 3 runs (70 atoms): 29 to 80 s each on one shared H100.", "turning groups about their bonds, with no energies: 2 s on 4 vCPUs (AMD EPYC).", "relaxations with a learned potential, and not DFT, 2 runs (70 atoms): 26 to 33 s each on one shared H100.", "checks of the proposed structures with the learned potential PET-MAD and D3(BJ), 2 runs (70 atoms): 12 to 49 s each on 8 vCPUs (AMD EPYC, Intel Xeon).", "r²SCAN+rVV10 relaxation in our DFT code, with the learned potential PET-MAD choosing the steps, 9 runs (64 to 70 atoms): 81 to 355 s each on 16 vCPUs (AMD EPYC, Intel Xeon).", "r²SCAN+rVV10 single point in our DFT code, with a search for lower electronic states, 12 runs (64 to 70 atoms): 419 to 1,614 s each on 16 vCPUs (AMD EPYC, AMD EPYC 9755, Intel Xeon, Intel Xeon 6975P-C).", "r²SCAN+rVV10 relaxation of a molecule in our DFT code, with the learned potential PET-MAD choosing the steps (6 atoms): 12 s on 8 vCPUs (AMD EPYC).", "r²SCAN+rVV10 single point of a molecule in our DFT code, with a search for lower electronic states (6 atoms): 12 s on 8 vCPUs (AMD EPYC).", "r²SCAN+rVV10 search for saddles and their ends in our DFT code, with the learned potential PET-MAD choosing the steps (70 atoms): 5,749 s on 16 vCPUs (Intel Xeon).", "search for the lowest product with the learned potential PET-MAD and D3(BJ) (70 atoms): 281 s on 16 vCPUs (AMD EPYC).", "rev-vdW-DF2 single point of a molecule in our DFT code, with a search for lower electronic states (6 atoms): 9 s on 8 vCPUs (AMD EPYC).", "RPBE single point of a molecule in our DFT code, with a search for lower electronic states (6 atoms): 5 s on 8 vCPUs (AMD EPYC).", "rev-vdW-DF2 single point in our DFT code, with a search for lower electronic states (64 atoms): 238 s on 16 vCPUs (AMD EPYC).", "RPBE single point in our DFT code, with a search for lower electronic states (64 atoms): 274 s on 16 vCPUs (AMD EPYC).", "rev-vdW-DF2 single points on 3 structures in our DFT code, with a search for lower electronic states (70 atoms): 768 s on 16 vCPUs (AMD EPYC).", "RPBE single points on 3 structures in our DFT code, with a search for lower electronic states (70 atoms): 1,192 s on 16 vCPUs (Intel Xeon 6975P-C).", "r²SCAN+rVV10 force constants by finite differences in our DFT code, 4 runs (64 to 70 atoms): 265 to 3,449 s each on 16 vCPUs (AMD EPYC, Intel Xeon).", "r²SCAN+rVV10 force constants by finite differences in our DFT code (6 atoms): 61 s on 8 vCPUs (AMD EPYC)."]}